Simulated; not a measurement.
{"material": "amorphous Ti₀.₈Ta₀.₂O₂.₁ on 4H-SiC", "family": "amorphous insulators on GaN and silicon carbide", "design": {"channel": "4H-SiC", "host": "Ti", "guest": "Ta", "share": 0.2, "nitrogen": 0}, "what": "one cell of amorphous Ti₀.₈Ta₀.₂O₂.₁", "formula": "Ta6Ti24O63", "method": "Quenched from the melt with the learned potential PET-MAD, which also gave the vibrations, and relaxed with its cell in r²SCAN (our DFT code). The gap with vibrations is from one snapshot, so its difference from the gap at rest is noisy. A gap is at Γ. It passes over one filled level for every 20 anions, and up to as many empty ones that are spread over fewer than ten atoms. Our DFT code is version 0.2.0, and VASP is version 6.6.1, in our patched build r10. PET-MAD gives forces in two ways, as the gradient of its energy and by a quicker direct prediction, which needn't agree with it. This cell was quenched with the gradient, and the glasses in the method's own check against measurements with the direct forces. The optical permittivity is from r²SCAN in VASP.", "check_against_measurements": {"summary": "Barriers for holes were compared with 18 photoemission values from three groups, mostly of simple oxides on GaN. A change of insulator within one group's values was 0.63 eV off, against 1.03 eV for predicting no change, but among the metal oxides alone it was hardly better than predicting no change. Barriers for electrons failed the same check (1.6 eV off, no better than no change), and oxynitrides, the interface's own dipole and the other properties are unchecked.", "properties": {"barrier for holes": {"bar": "missed, with an error in a change of 0.63 eV, where 0.5 was allowed and predicting no change gives 1.03", "least_change_taken_as_resolved": "0.65 eV"}}, "failed": {"barrier for electrons": "an error in a change of 1.63 eV, against a bar of 0.50 and 1.60 for predicting no change"}}, "known_limit": "Against 12 measured cases on GaN and SiC, ten of this method's conduction edges were within about 0.8 eV, as often high as low. MgO's was about 3 eV too low, and that of an oxide of Al and Ti 1.5 eV too high. So a change in the barrier for electrons between insulators was no better than predicting none.", "caveats": ["By our own rule, a cell is partly crystallised if its cations' strongest Bragg peak is over half a perfect crystal's. Glassy ones have 0.15 to 0.4 of it, and some lie between.", "The hybrid's gaps of these glasses can miss those of real films by about 2 eV either way. Silica's is 9.9 eV against a measured 8.9 (Afanas'ev and Stesmans, 2000), and MgO's barriers on GaN are 2.3 eV for holes and 0.1 for electrons, against a measured 1.2 and 2.8 (Supardan and colleagues, 2019)."], "quench_ps": 14.1, "partly_crystallised": false, "density_g_cm3": 3.98, "optical_permittivity_zz": 4.217, "gap_ev": {"r2scan": 3.365, "hse06": 4.533, "dielectric_dependent_pbe0": 5.176, "dielectric_dependent_pbe0_with_vibrations": 4.969}, "cations": {"Ta": {"anions_around": 5.333, "median_bond_angstrom": 1.928}, "Ti": {"anions_around": 5.125, "median_bond_angstrom": 1.89}}, "largest_force_left_ev_angstrom": 0.046, "structure_from_learned_potential": {"lattice_angstrom": [[11.016, 0.0, 0.0], [0.0, 11.016, 0.0], [0.0, 0.0, 11.016]], "sites_fractional": [["O", 0.2399, 0.2865, 0.1009], ["Ta", 0.9366, 0.8568, 0.8811], ["O", 0.3419, 0.611, 0.4902], ["Ti", 0.2067, 0.255, 0.4359], ["O", 0.5115, 0.1509, 0.0228], ["O", 0.9153, 0.861, 0.0625], ["O", 0.7696, 0.8943, 0.5241], ["Ti", 0.8072, 0.2882, 0.0719], ["Ti", 0.3044, 0.6298, 0.6593], ["Ti", 0.4889, 0.1142, 0.3974], ["O", 0.1185, 0.1367, 0.3208], ["O", 0.755, 0.1039, 0.0876], ["O", 0.4199, 0.9067, 0.8719], ["Ta", 0.3327, 0.5411, 0.3285], ["O", 0.2491, 0.6797, 0.8325], ["O", 0.8528, 0.1359, 0.4481], ["O", 0.0492, 0.1903, 0.7624], ["Ti", 0.9076, 0.128, 0.8016], ["O", 0.3346, 0.2588, 0.8732], ["Ti", 0.2114, 0.2274, 0.7437], ["O", 0.5804, 0.3585, 0.8555], ["O", 0.6021, 0.9055, 0.0296], ["O", 0.5702, 0.7705, 0.4824], ["O", 0.5807, 0.2734, 0.4029], ["O", 0.9927, 0.6947, 0.8583], ["Ti", 0.6629, 0.2446, 0.7834], ["O", 0.5548, 0.0481, 0.2659], ["O", 0.6176, 0.0959, 0.5263], ["Ti", 0.9238, 0.7815, 0.2144], ["O", 0.7962, 0.2385, 0.8908], ["Ti", 0.0306, 0.4965, 0.1334], ["Ti", 0.5144, 0.5159, 0.8537], ["Ti", 0.9203, 0.0464, 0.1164], ["O", 0.7981, 0.1379, 0.6711], ["O", 0.9444, 0.9671, 0.2619], ["O", 0.7968, 0.7602, 0.3137], ["O", 0.5931, 0.8821, 0.7137], ["Ti", 0.239, 0.7836, 0.2357], ["O", 0.9444, 0.6303, 0.151], ["Ta", 0.4032, 0.0977, 0.8845], ["O", 0.2078, 0.594, 0.2253], ["O", 0.0472, 0.2876, 0.4786], ["Ta", 0.2665, 0.8274, 0.9122], ["O", 0.4224, 0.5302, 0.7219], ["O", 0.2531, 0.4042, 0.3871], ["Ti", 0.265, 0.3893, 0.9719], ["O", 0.5281, 0.6808, 0.9118], ["O", 0.2622, 0.2466, 0.5909], ["O", 0.3997, 0.4778, 0.9743], ["Ti", 0.9455, 0.2813, 0.3506], ["O", 0.7683, 0.8073, 0.8686], ["O", 0.0714, 0.0987, 0.0777], ["O", 0.449, 0.9617, 0.4799], ["O", 0.2724, 0.7769, 0.0694], ["Ti", 0.2147, 0.12, 0.1452], ["O", 0.0737, 0.7866, 0.2868], ["Ti", 0.6038, 0.9231, 0.5589], ["O", 0.3435, 0.1707, 0.3574], ["O", 0.794, 0.6173, 0.5644], ["O", 0.687, 0.3599, 0.156], ["O", 0.4687, 0.4613, 0.2644], ["Ti", 0.7264, 0.2312, 0.5055], ["O", 0.9259, 0.9563, 0.7305], ["O", 0.029, 0.9709, 0.5021], ["O", 0.3836, 0.7258, 0.3023], ["O", 0.7091, 0.3467, 0.6398], ["Ta", 0.0774, 0.5453, 0.8116], ["O", 0.1766, 0.3931, 0.8117], ["O", 0.6777, 0.5569, 0.7847], ["Ti", 0.0966, 0.9671, 0.3499], ["O", 0.6617, 0.5544, 0.365], ["Ti", 0.7822, 0.5034, 0.6821], ["Ti", 0.6017, 0.0517, 0.1076], ["O", 0.2231, 0.9562, 0.2208], ["O", 0.5515, 0.1219, 0.7892], ["Ti", 0.8823, 0.0057, 0.5625], ["O", 0.9034, 0.2114, 0.1921], ["O", 0.2791, 0.0744, 0.7649], ["O", 0.9094, 0.0323, 0.9366], ["O", 0.9316, 0.4767, 0.7596], ["O", 0.3459, 0.7854, 0.635], ["Ti", 0.7135, 0.6901, 0.4379], ["O", 0.2335, 0.8594, 0.4185], ["O", 0.0195, 0.4071, 0.2702], ["O", 0.794, 0.3482, 0.3951], ["Ti", 0.3753, 0.8036, 0.4694], ["Ti", 0.6252, 0.4065, 0.3034], ["Ta", 0.5979, 0.8264, 0.8783], ["O", 0.1325, 0.5108, 0.991], ["O", 0.3008, 0.0472, 0.02], ["O", 0.1421, 0.5818, 0.6583], ["O", 0.9167, 0.4044, 0.0472], ["O", 0.1161, 0.8955, 0.8896]]}, "structure_after_r2scan": {"lattice_angstrom": [[11.11, 0.122, 0.167], [0.122, 10.939, 0.101], [0.167, 0.101, 11.136]], "sites_fractional": [["O", 0.2404, 0.2792, 0.0933], ["Ta", 0.9372, 0.8515, 0.8854], ["O", 0.3373, 0.6139, 0.5014], ["Ti", 0.1999, 0.2584, 0.4353], ["O", 0.4923, 0.133, 0.0251], ["O", 0.9144, 0.8598, 0.0655], ["O", 0.7739, 0.8899, 0.5308], ["Ti", 0.7951, 0.2874, 0.0673], ["Ti", 0.3064, 0.6458, 0.6774], ["Ti", 0.4916, 0.1148, 0.4064], ["O", 0.1078, 0.1481, 0.3143], ["O", 0.7412, 0.1067, 0.085], ["O", 0.4345, 0.9123, 0.8796], ["Ta", 0.337, 0.5455, 0.3452], ["O", 0.2794, 0.7098, 0.837], ["O", 0.8526, 0.1273, 0.4432], ["O", 0.0538, 0.1742, 0.7669], ["Ti", 0.9084, 0.1196, 0.7975], ["O", 0.3385, 0.2588, 0.8636], ["Ti", 0.2113, 0.221, 0.7441], ["O", 0.588, 0.363, 0.8636], ["O", 0.6068, 0.8967, 0.0385], ["O", 0.576, 0.7668, 0.4862], ["O", 0.5834, 0.2709, 0.408], ["O", 0.9906, 0.6839, 0.8704], ["Ti", 0.6705, 0.2533, 0.7824], ["O", 0.5501, 0.0495, 0.2694], ["O", 0.6217, 0.0902, 0.5293], ["Ti", 0.9314, 0.7851, 0.2172], ["O", 0.7996, 0.2391, 0.8845], ["Ti", 0.011, 0.4876, 0.1207], ["Ti", 0.5132, 0.5193, 0.8551], ["Ti", 0.9101, 0.0462, 0.1103], ["O", 0.808, 0.1385, 0.6653], ["O", 0.9455, 0.974, 0.2564], ["O", 0.8011, 0.7709, 0.3152], ["O", 0.5997, 0.8735, 0.7203], ["Ti", 0.2507, 0.7835, 0.2419], ["O", 0.9468, 0.6313, 0.1604], ["Ta", 0.4148, 0.0993, 0.8722], ["O", 0.222, 0.6102, 0.2405], ["O", 0.0357, 0.2919, 0.4745], ["Ta", 0.2694, 0.8527, 0.9248], ["O", 0.4249, 0.537, 0.7248], ["O", 0.2466, 0.4066, 0.3851], ["Ti", 0.262, 0.3847, 0.9674], ["O", 0.5383, 0.6721, 0.9267], ["O", 0.2431, 0.2606, 0.5931], ["O", 0.3923, 0.4751, 0.9686], ["Ti", 0.9498, 0.2703, 0.3445], ["O", 0.7711, 0.802, 0.8751], ["O", 0.0569, 0.1024, 0.0639], ["O", 0.4565, 0.9605, 0.4855], ["O", 0.2796, 0.7874, 0.0755], ["Ti", 0.2019, 0.1136, 0.122], ["O", 0.0805, 0.7971, 0.2844], ["Ti", 0.6085, 0.916, 0.5659], ["O", 0.3411, 0.1667, 0.3863], ["O", 0.8026, 0.6136, 0.5514], ["O", 0.6769, 0.3604, 0.1547], ["O", 0.473, 0.4619, 0.2836], ["Ti", 0.7284, 0.2264, 0.5029], ["O", 0.9284, 0.948, 0.7311], ["O", 0.0317, 0.9705, 0.4969], ["O", 0.3967, 0.7282, 0.3084], ["O", 0.7071, 0.3472, 0.6358], ["Ta", 0.0611, 0.5314, 0.8158], ["O", 0.1639, 0.3808, 0.8194], ["O", 0.6708, 0.5637, 0.7666], ["Ti", 0.0964, 0.972, 0.3427], ["O", 0.6713, 0.5558, 0.3564], ["Ti", 0.7789, 0.5035, 0.6712], ["Ti", 0.5939, 0.0442, 0.1113], ["O", 0.2243, 0.9708, 0.2162], ["O", 0.5636, 0.1272, 0.7862], ["Ti", 0.8851, 0.0001, 0.5634], ["O", 0.8909, 0.2127, 0.1805], ["O", 0.2965, 0.0718, 0.7529], ["O", 0.8926, 0.0262, 0.9339], ["O", 0.9231, 0.4709, 0.7514], ["O", 0.3486, 0.7974, 0.6304], ["Ti", 0.7178, 0.6886, 0.432], ["O", 0.2418, 0.8662, 0.4084], ["O", 0.0195, 0.3949, 0.2538], ["O", 0.7932, 0.3411, 0.3883], ["Ti", 0.3814, 0.8077, 0.4683], ["Ti", 0.6304, 0.4052, 0.3071], ["Ta", 0.6023, 0.8199, 0.8874], ["O", 0.1268, 0.5061, 0.9916], ["O", 0.2802, 0.0384, 0.9924], ["O", 0.1459, 0.592, 0.6838], ["O", 0.8985, 0.4121, 0.0343], ["O", 0.1082, 0.8921, 0.8965]]}, "run_times": ["r²SCAN and HSE06 on the channel's crystal in our DFT code (8 atoms): 8 s on 16 vCPUs (Intel Xeon).", "melt and quench of the insulator on the channel with PET-MAD, 10 runs (273 atoms): 1,350 to 2,821 s each on 16 vCPUs (AMD EPYC).", "r²SCAN relaxation of the stack in our DFT code, 10 runs (369 atoms): 240 to 764 s each on 16 vCPUs (Intel Xeon).", "melt, quench and vibrations of the glass with PET-MAD, on its energy's gradient, 6 runs (93 atoms): 1,934 to 2,154 s each on 4 vCPUs (Intel Xeon).", "r²SCAN relaxation of the glass in our DFT code, 6 runs (93 atoms): 143 to 444 s each on 16 vCPUs (AMD EPYC, Intel Xeon).", "levels of the glass in our DFT code, once with HSE06 and twice with dielectric-dependent PBE0, 6 runs (93 atoms): 207 to 388 s each on 16 vCPUs (AMD EPYC, Intel Xeon)."]}